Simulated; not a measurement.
{"material": "amorphous Al₅₆Si₃₁Ti₁₃ oxide", "family": "silicate glasses and oxynitrides", "design": {"base": "Al", "second": "Si", "second_percent": 31, "third": "Ti", "third_percent": 13, "fourth": null, "fourth_percent": 0, "nitrogen": 0}, "nominal_atomic_percent": {"Al": 20.59, "O": 63.24, "Si": 11.4, "Ti": 4.78}, "method": "One cell of this glass, which learned potentials quenched from the melt and DFT then relaxed. One cell's values scatter about the glass's. Springs kept the hot anions from pairing. So fast a quench leaves more disorder than a real glass has, and the composition may really crystallise or unmix. VASP then calculated the cells in r²SCAN+rVV10 at one k-point, without spin. A cell counts as relaxed if no force is over 0.15 eV/Å. A learned potential proposes how the ions follow a strain or a field, and directions in which it slides are pinned. That can leave one cell's modulus a fifth too high. The moduli are Voigt's averages, an upper bound. Neighbours are counted within 1.32 times the cation's usual distance to its three nearest anions, and their means are over the cations. The mean bond length averages each kind of bond's median. The formation energy is from the elements' crystals and molecules, whose runs had their own cutoff and k-meshes, with no correction. The electrons' responses are plain r²SCAN's. The spectrum is of independent electrons on a finer mesh, with the empty bands raised by HSE06's shift. Tauc's line is fitted where α is 30,000 to 200,000 per cm, and no gap is given where it ends well below the cells' lowest transitions. The index is at 633 nm, from ε∞ in a finite field, with that spectrum's dispersion.", "check_against_measurements": {"summary": "Against measurements on dense films and bulk glasses of oxides and oxynitrides, this method's mean error, and its root-mean-square error in a change, were: density 1% low and 5% (45 cases); Young's modulus 18% low and 21% (29 cases); index 1% high and 3% (34 cases); dielectric constant κ 3% low and 37% (76 cases); Tauc gap 13% low and 23% (31 cases, and 1 with no value). Over amorphous materials of all sorts, they were 1% high and 2% for 50 bond lengths, and 1% high and 13% for 53 coordination numbers. No formation energy or thermal conductivity was compared.", "properties": {"density": {"bar": "met", "least_change_taken_as_resolved": "12%"}, "Young's modulus": {"bar": "missed, with an error in a change of 21% (23% among films), against a bar of 11% and 64% for predicting no change", "least_change_taken_as_resolved": "26%"}, "refractive index": {"bar": "missed, with an error in a change of 4.1% among films, against a bar of 3.5% and 19% for predicting no change", "least_change_taken_as_resolved": "7%"}, "dielectric constant κ": {"bar": "missed, with an error in a change of 37% (45% among films), against a bar of 15% and 90% for predicting no change", "least_change_taken_as_resolved": "57%"}, "Tauc gap": {"bar": "missed, with an error in a change of 23%, against a bar of 9% and 39% for predicting no change", "least_change_taken_as_resolved": "26%"}, "mean bond length": {"bar": "missed, with an error in a change of 2.7% among films, against a bar of 2% and 22% for predicting no change", "least_change_taken_as_resolved": "4%"}, "mean coordination number": {"bar": "missed, with an error in a change of 13% (15% among films), against a bar of 10% and 69% for predicting no change", "least_change_taken_as_resolved": "17%"}}}, "atoms_in_the_cell": {"Al": 20, "O": 62, "Si": 12, "Ti": 4}, "density_g_per_cm3": 2.824, "youngs_modulus_gpa": 94.08, "mean_coordination": 4.306, "mean_bond_length_angstrom": 1.751, "formation_energy_ev_per_atom": -3.109, "bulk_modulus_gpa": 75.611, "shear_modulus_gpa": 36.391, "failures": [], "structure_from_the_learned_potential": {"cubic_cell_side_angstrom": 10.679, "positions_angstrom": {"Al": [[6.585, 6.35, 10.128], [8.465, 4.359, 2.589], [3.611, 0.393, 7.93], [1.918, 1.42, 2.578], [6.538, 2.404, 2.629], [9.223, 6.666, 4.718], [2.504, 8.855, 9.316], [1.498, 2.932, 8.113], [0.363, 9.295, 1.356], [4.287, 3.019, 0.712], [9.827, 1.896, 9.554], [1.934, 1.061, 10.615], [6.635, 2.97, 10.178], [4.021, 6.492, 7.987], [1.213, 5.177, 4.611], [2.256, 0.019, 4.934], [5.051, 8.78, 6.424], [5.423, 5.517, 2.374], [5.469, 8.823, 9.113], [0.591, 10.672, 7.31]], "O": [[7.409, 1.849, 9.091], [6.61, 4.264, 2.668], [10.506, 6.364, 9.423], [6.501, 8.476, 7.416], [4.099, 4.546, 1.575], [4.81, 9.255, 2.355], [1.134, 9.449, 4.696], [0.404, 6.788, 4.834], [5.588, 6.873, 1.159], [9.912, 10.297, 6.281], [0.992, 2.21, 9.657], [1.488, 5.067, 2.88], [0.48, 2.452, 2.33], [9.488, 9.143, 0.31], [2.476, 6.954, 8.783], [4.942, 6.17, 3.879], [3.152, 7.23, 1.595], [1.165, 8.753, 10.501], [1.402, 4.63, 8.081], [8.976, 8.013, 3.698], [2.956, 1.999, 1.123], [6.827, 9.151, 10.145], [9.024, 5.182, 3.932], [6.995, 4.64, 10.373], [2.417, 0.149, 6.644], [7.68, 6.27, 8.635], [5.906, 2.334, 0.995], [0.564, 1.911, 6.959], [9.263, 4.672, 1.053], [9.236, 1.471, 0.442], [9.83, 10.304, 2.625], [2.747, 0.083, 9.431], [9.518, 1.746, 4.92], [1.115, 9.1, 8.053], [5.791, 2.82, 7.264], [7.948, 10.354, 4.418], [5.7, 1.051, 3.334], [7.996, 7.024, 0.363], [3.215, 2.327, 7.868], [3.21, 0.333, 3.445], [10.239, 0.253, 8.853], [7.605, 0.977, 6.602], [7.527, 9.277, 1.973], [1.251, 0.207, 1.344], [2.82, 5.232, 5.289], [2.799, 7.61, 4.241], [8.314, 6.933, 6.15], [1.822, 5.136, 10.596], [9.437, 3.614, 9.213], [4.174, 4.828, 7.76], [4.824, 3.14, 9.682], [0.807, 8.069, 2.492], [0.391, 3.886, 5.335], [4.362, 7.126, 6.294], [5.394, 0.429, 8.043], [5.24, 6.985, 9.146], [8.279, 2.514, 2.733], [1.449, 1.557, 4.47], [4.134, 8.828, 10.474], [4.814, 9.774, 5.012], [4.036, 9.114, 7.938], [8.958, 8.472, 8.248]], "Si": [[1.228, 8.011, 4.028], [4.449, 8.121, 1.238], [3.742, 6.458, 4.881], [1.319, 5.792, 9.179], [7.88, 7.475, 7.56], [4.775, 10.421, 3.497], [6.604, 1.469, 7.731], [7.928, 8.637, 0.523], [4.492, 3.346, 8.067], [0.281, 2.333, 5.361], [8.553, 9.433, 3.225], [8.758, 0.447, 5.597]], "Ti": [[10.326, 9.029, 9.217], [9.71, 1.486, 2.117], [9.055, 5.164, 10.036], [2.433, 5.585, 1.53]]}}, "structure_relaxed_by_dft": {"cubic_cell_side_angstrom": 10.66, "positions_angstrom": {"Al": [[6.567, 6.345, 10.116], [8.454, 4.345, 2.587], [3.597, 0.398, 7.919], [1.92, 1.424, 2.578], [6.531, 2.403, 2.639], [9.22, 6.644, 4.71], [2.507, 8.836, 9.298], [1.494, 2.933, 8.088], [0.36, 9.283, 1.356], [4.285, 3.014, 0.715], [9.81, 1.898, 9.527], [1.924, 1.07, 10.597], [6.637, 2.962, 10.176], [4.017, 6.486, 7.976], [1.212, 5.16, 4.596], [2.261, 0.02, 4.926], [5.025, 8.761, 6.414], [5.42, 5.513, 2.367], [5.456, 8.827, 9.097], [0.591, 10.641, 7.292]], "O": [[7.399, 1.842, 9.082], [6.605, 4.259, 2.667], [10.487, 6.364, 9.412], [6.48, 8.458, 7.396], [4.096, 4.54, 1.581], [4.794, 9.235, 2.353], [1.143, 9.43, 4.685], [0.411, 6.772, 4.827], [5.576, 6.867, 1.152], [9.898, 10.27, 6.258], [0.992, 2.224, 9.638], [1.474, 5.056, 2.868], [0.48, 2.457, 2.331], [9.475, 9.129, 0.312], [2.474, 6.942, 8.771], [4.967, 6.181, 3.873], [3.133, 7.206, 1.576], [1.168, 8.743, 10.484], [1.386, 4.633, 8.029], [8.938, 7.98, 3.685], [2.947, 2.002, 1.119], [6.815, 9.163, 10.119], [9.03, 5.158, 3.927], [6.976, 4.636, 10.363], [2.403, 0.155, 6.638], [7.665, 6.263, 8.625], [5.902, 2.325, 1.004], [0.554, 1.902, 6.955], [9.245, 4.662, 1.047], [9.226, 1.465, 0.433], [9.82, 10.273, 2.625], [2.729, 0.087, 9.415], [9.484, 1.75, 4.918], [1.112, 9.07, 8.039], [5.779, 2.801, 7.243], [7.924, 10.327, 4.41], [5.695, 1.055, 3.348], [7.977, 7.024, 0.367], [3.208, 2.321, 7.856], [3.207, 0.35, 3.437], [10.234, 0.254, 8.838], [7.584, 0.954, 6.597], [7.506, 9.277, 1.967], [1.245, 0.215, 1.344], [2.831, 5.196, 5.252], [2.803, 7.587, 4.224], [8.322, 6.922, 6.143], [1.825, 5.091, 10.55], [9.411, 3.612, 9.186], [4.166, 4.823, 7.75], [4.826, 3.132, 9.669], [0.798, 8.045, 2.481], [0.392, 3.881, 5.336], [4.342, 7.109, 6.285], [5.378, 0.413, 8.049], [5.229, 6.985, 9.135], [8.273, 2.508, 2.722], [1.436, 1.55, 4.465], [4.12, 8.824, 10.453], [4.788, 9.759, 5.011], [4.012, 9.09, 7.927], [8.933, 8.474, 8.237]], "Si": [[1.233, 7.992, 4.014], [4.431, 8.105, 1.234], [3.748, 6.437, 4.866], [1.315, 5.779, 9.148], [7.865, 7.466, 7.547], [4.765, 10.406, 3.492], [6.592, 1.455, 7.726], [7.909, 8.636, 0.516], [4.487, 3.34, 8.056], [0.272, 2.329, 5.358], [8.536, 9.409, 3.219], [8.736, 0.441, 5.587]], "Ti": [[10.313, 9.006, 9.209], [9.704, 1.477, 2.111], [9.035, 5.158, 10.017], [2.422, 5.556, 1.512]]}}, "run_times": ["melt and quench on the learned potential PET-MAD-S 1.6 (with VASP's single points, to correct its pressure), 6 runs (98 to 103 atoms): 8,075 to 8,792 s each on 4 vCPUs (AMD EPYC).", "r²SCAN+rVV10 relaxation in VASP, 6 runs (98 to 103 atoms): 408 to 978 s each on 16 vCPUs (AMD EPYC, Intel Xeon).", "r²SCAN response to a field in VASP, 4 runs (98 atoms): 1,452 to 1,638 s each on 16 vCPUs (AMD EPYC).", "r²SCAN+rVV10 force constants in VASP, 4 runs (98 atoms): 586 to 743 s each on 16 vCPUs (AMD EPYC, Intel Xeon).", "r²SCAN+rVV10 elastic constants in VASP, 6 runs (98 to 103 atoms): 704 to 1,119 s each on 16 vCPUs (AMD EPYC, Intel Xeon).", "HSE06 levels in VASP, 4 runs (98 atoms): 145 to 211 s each on 16 vCPUs (AMD EPYC).", "r²SCAN optical spectrum in VASP, 4 runs (98 atoms): 452 to 644 s each on 16 vCPUs (AMD EPYC, Intel Xeon).", "r²SCAN response to a field in VASP (again, by damped steps, as the Born charges had missed their sum rule) (98 atoms): 1,189 s on 16 vCPUs (Intel Xeon)."]}